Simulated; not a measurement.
{"material": "amorphous Al₅₈Sr₄₂ oxynitride with 42% N", "family": "amorphous high-κ oxides", "design": {"base": "Al", "second": "Sr", "second_percent": 42, "third": null, "third_percent": 0, "fourth": null, "fourth_percent": 0, "nitrogen": 42}, "nominal_atomic_percent": {"Al": 28.07, "N": 21.67, "O": 29.93, "Sr": 20.33}, "method": "The learned potential PET-MAD-S 1.6 cooled 6 melts of about 99 atoms (starting temperature 3500 to 4100 K) at 76 to 91 K/ps, with its pressure corrected to DFT's, to 45% of their starting temperature, and then to 300 K in a few ps. r²SCAN+rVV10 then relaxed each glass's atoms and volume at 0 K. Springs kept the hot anions from pairing. So fast a quench leaves more disorder than a real glass has, and the composition may really crystallise or unmix. VASP then calculated the cells in r²SCAN+rVV10 at one k-point, without spin. A cell counts as relaxed if no force is over 0.15 eV/Å. A learned potential proposes how the ions follow a strain or a field, and directions in which it slides are pinned. That can leave one cell's modulus a fifth too high. The moduli are Voigt's averages, an upper bound. Neighbours are counted within 1.32 times the cation's usual distance to its three nearest anions, and their means are over the cations. The mean bond length averages each kind of bond's median. The formation energy is from the elements' crystals and molecules, whose runs had their own cutoff and k-meshes, with no correction. The electrons' responses are plain r²SCAN's. The spectrum is of independent electrons on a finer mesh, with the empty bands raised by HSE06's shift. Tauc's line is fitted where α is 30,000 to 200,000 per cm, and no gap is given where it ends well below the cells' lowest transitions. The index is at 633 nm, from ε∞ in a finite field, with that spectrum's dispersion.", "check_against_measurements": {"summary": "Against measurements on dense films and bulk glasses of oxides and oxynitrides, this method's mean error, and its root-mean-square error in a change, were: density 1% low and 5% (45 cases); Young's modulus 18% low and 21% (29 cases); index 1% high and 3% (34 cases); dielectric constant κ 3% low and 37% (76 cases); Tauc gap 13% low and 23% (31 cases, and 1 with no value). Over amorphous materials of all sorts, they were 1% high and 2% for 50 bond lengths, and 1% high and 13% for 53 coordination numbers. No formation energy or thermal conductivity was compared.", "properties": {"density": {"bar": "met", "least_change_taken_as_resolved": "12%"}, "Young's modulus": {"bar": "missed, with an error in a change of 21% (23% among films), against a bar of 11% and 64% for predicting no change", "least_change_taken_as_resolved": "26%"}, "refractive index": {"bar": "missed, with an error in a change of 4.1% among films, against a bar of 3.5% and 19% for predicting no change", "least_change_taken_as_resolved": "7%"}, "dielectric constant κ": {"bar": "missed, with an error in a change of 37% (45% among films), against a bar of 15% and 90% for predicting no change", "least_change_taken_as_resolved": "57%"}, "Tauc gap": {"bar": "missed, with an error in a change of 23%, against a bar of 9% and 39% for predicting no change", "least_change_taken_as_resolved": "26%"}, "mean bond length": {"bar": "missed, with an error in a change of 2.7% among films, against a bar of 2% and 22% for predicting no change", "least_change_taken_as_resolved": "4%"}, "mean coordination number": {"bar": "missed, with an error in a change of 13% (15% among films), against a bar of 10% and 69% for predicting no change", "least_change_taken_as_resolved": "17%"}}}, "density_g_per_cm3": {"mean": 3.786, "standard_error": 0.032, "cells": 6}, "youngs_modulus_gpa": {"mean": 99.494, "standard_error": 5.436, "cells": 5}, "refractive_index": {"mean": 1.939, "standard_error": 0.003, "cells": 4}, "static_dielectric_constant": {"mean": 12.334, "standard_error": 0.657, "cells": 4}, "tauc_gap_ev": {"mean": 3.196, "standard_error": 0.168, "cells": 4}, "mean_coordination": {"mean": 4.875, "standard_error": 0.041, "cells": 6}, "mean_bond_length_angstrom": {"mean": 2.249, "standard_error": 0.009, "cells": 6}, "formation_energy_ev_per_atom": {"mean": -2.328, "standard_error": 0.009, "cells": 6}, "reuss_lower_bound_on_youngs_modulus_gpa": 85.792, "neighbours": {"Al": {"N": {"number": 2.084, "median_distance_angstrom": 1.87}, "O": {"number": 1.886, "median_distance_angstrom": 1.794}}, "N": {"Al": {"number": 2.698, "median_distance_angstrom": 1.87}, "Sr": {"number": 2.264, "median_distance_angstrom": 2.707}}, "O": {"Al": {"number": 1.77, "median_distance_angstrom": 1.794}, "Sr": {"number": 2.522, "median_distance_angstrom": 2.564}}, "Sr": {"N": {"number": 2.413, "median_distance_angstrom": 2.707}, "O": {"number": 3.711, "median_distance_angstrom": 2.564}}}, "spectrum": {"note": "Near and below the gap it includes the defect states that so fast a quench leaves.", "photon_energy_ev": [2.2, 2.7, 3.2, 3.7, 4.2, 4.7, 5.2, 5.7, 6.2], "epsilon_2": [0.0, 0.0, 0.037, 0.212, 0.464, 0.725, 1.188, 1.716, 2.189]}, "notes_on_the_results": {"remarks": ["Cell 2 gave no elastic constants. They came out unstable, which this method's noise can cause.", "HSE06's highest filled and lowest empty levels at Γ, which may be a defect's, lie 2.98, 2.89, 2.80, 2.98 eV apart in the cells. It puts the six levels on each side of the gap 0.83 eV further apart, on average, than r²SCAN does.", "Tauc's line is fitted to the cells' mean r²SCAN spectrum of independent electrons, raised by that much, where α is 30,000 to 200,000 cm⁻¹. α first reaches 10,000 cm⁻¹ at 3.40 eV and 100,000 cm⁻¹ at 4.95 eV.", "The cells' own indices are 1.933, 1.946, 1.938, 1.940, and those cells' mean density is 3.821 g/cm³."]}, "run_times": ["melt and quench on the learned potential PET-MAD-S 1.6 (with VASP's single points, to correct its pressure), 6 runs (97 to 104 atoms): 5,522 to 8,898 s each on 4 vCPUs (AMD EPYC).", "r²SCAN+rVV10 relaxation in VASP, 6 runs (97 to 104 atoms): 301 to 898 s each on 16 vCPUs (AMD EPYC).", "r²SCAN response to a field in VASP, 4 runs (97 to 99 atoms): 796 to 1,578 s each on 16 vCPUs (AMD EPYC, Intel Xeon).", "r²SCAN+rVV10 force constants in VASP, 4 runs (97 to 99 atoms): 308 to 564 s each on 16 vCPUs (AMD EPYC, Intel Xeon).", "r²SCAN+rVV10 elastic constants in VASP, 5 runs (97 to 104 atoms): 423 to 1,099 s each on 16 vCPUs (AMD EPYC, Intel Xeon).", "HSE06 levels in VASP, 4 runs (97 to 99 atoms): 163 to 294 s each on 16 vCPUs (AMD EPYC, Intel Xeon).", "r²SCAN optical spectrum in VASP, 4 runs (97 to 99 atoms): 458 to 916 s each on 16 vCPUs (AMD EPYC, Intel Xeon).", "r²SCAN+rVV10 elastic constants in VASP, with no result: 748 s on 16 vCPUs (AMD EPYC)."]}